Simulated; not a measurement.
{"formula": "Cu3NbS4", "space_group": "P-43m", "property": "the band gap as a Kohn–Sham gap plus an explicit derivative discontinuity", "method": {"name": "the GLLB-SC potential, starting from the crystal as relaxed in r²SCAN", "program": "GPAW 26.7.0", "run_in": "GLLB-SC", "in_general": "Kuisma and colleagues' potential (2010) models exact exchange, and jumps when an electron is added. It runs self-consistently on the ground state's structure, in any antiferromagnetic order, without spin–orbit coupling. Against measured gaps (Tran and Blaha's list, 2017), at measured cells, ours err by 0.35 eV without bias for 29 common s–p semiconductors. They average 0.8 eV too high for 19 wide-gap insulators, and 0.9 too low for four copper(I) compounds. GPAW gives the levels and the discontinuity, and our own scripts find the band edges. Any check in JDFTx uses pseudopotentials from an atomic solver of our own, since it can't read GPAW's files."}, "values": {"band_gap_in_GLLB-SC_in_eV": 2.83, "excess_of_the_least_direct_gap_over_the_band_gap_in_GLLB-SC_in_eV": 0.43}, "structure": {"cell": {"a": 5.485}, "sites": [["Cu", "3c", 0, 0.5, 0.5], ["Nb", "1b", 0.5, 0.5, 0.5], ["S", "4e", 0.2568, 0.2568, 0.2568]], "relaxed_in": "r²SCAN", "starting_structure": "a measured one from the Crystallography Open Database"}, "notes_on_the_results": {"notes": ["Band gap in GLLB-SC, by GPAW, on the structure that r²SCAN gave: 2.83 eV, indirect, from R to X. The least direct gap is 3.25 eV, at a point near k = (0.5, 0.5, 0.28). Here k is in the reciprocal axes of the conventional cell.", "The Kohn–Sham levels lie 2.08 eV apart, and the derivative discontinuity raises the empty ones by 0.75 eV.", "Band gap in r²SCAN itself, by our DFT code in the ground state: 1.83 eV, indirect, from R to X."]}, "run_times": {"this_calculation": ["GPAW, GLLB-SC ground state and band-edge search (8 atoms, 54 k-points): 80 s on 16 vCPUs (AMD EPYC)."]}}